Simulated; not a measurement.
{"formula": "Ca2IrPt3Al4", "space_group": "P-4m2", "property": "plasma frequency and Fermi velocity", "method": {"name": "r²SCAN", "program": "The DFT code and BoltzTraP2 26.3.1", "known_error": "In our tests on 28 metals, its plasma frequencies missed the measured ones by 13% in the median and were mostly too high, most of all in the magnets Fe and FeSn, at 1.7 and 2.6 times the measured."}, "notes": ["BoltzTraP2 interpolated the bands from 126 irreducible k-points. The sums over the Fermi surface are at 300 K, without spin–orbit coupling. The plasma frequency is Drude's, unscreened. All electrons are taken to have one mean free path λ, which isn't calculated. Correlations that make electrons heavier are left out."], "structure": {"cell": {"a": 4.232, "c": 10.285}, "sites": [["Ca", "2g", 0, 0.5, 0.2408], ["Ir", "1a", 0, 0, 0], ["Pt", "1b", 0.5, 0.5, 0], ["Pt", "2g", 0, 0.5, 0.6334], ["Al", "1c", 0.5, 0.5, 0.5], ["Al", "1d", 0, 0, 0.5], ["Al", "2g", 0, 0.5, 0.8756]], "relaxed_in": "r²SCAN", "starting_structure": "a calculated one from the Alexandria database"}, "values": {"plasma_frequency_eV": 4.31, "rms_fermi_velocity_1e5_m_per_s": 6.19, "resistivity_times_mean_free_path_1e-16_ohm_m2": 17.3, "lowest_plasma_frequency_eV": 3.82, "highest_plasma_frequency_eV": 4.54, "resistivity_times_mean_free_path_along_best_axis_1e-16_ohm_m2": 15.0, "resistivity_times_mean_free_path_along_worst_axis_1e-16_ohm_m2": 24.8}, "ground_state": {"method": "r²SCAN", "program": "dft", "energy_above_hull_meV_per_atom": 10, "magnetic_order": "none"}, "notes_on_the_results": {"notes": ["The plasma frequency is 4.54 eV in the ab plane and 3.82 along c, with a root mean square of 4.31. On their own k-mesh, these sums have 0.34 states per eV and atom at the Fermi level.", "The resistivity times λ is 15.0 × 10⁻¹⁶ Ω m² in the ab plane and 24.8 along c, with a harmonic mean of 17.3."]}, "run_times": {"this_property": ["r²SCAN single point with band energies (10 atoms, 256 k-points, bands at 50 k-points): 24 s on 4 vCPUs (AMD EPYC).", "r²SCAN single point with band energies, 2 runs (10 atoms, 256 k-points): 14 s (bands at 126 k-points) and 16 s (bands at 320 k-points) on 16 vCPUs (AMD EPYC).", "BoltzTraP2, band interpolation and Boltzmann transport, 2 runs (10 atoms, 9 bands): 8 s (126 irreducible k-points) and 11 s (50 irreducible k-points) on 4 vCPUs (AMD EPYC).", "Together these used 11 vCPU-minutes."]}}